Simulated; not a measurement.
{"formula": "Rb4SnO4", "space_group": "P-1", "property": "band gap under pressure", "method": {"name": "r²SCAN, from cells of slightly less and more volume with the shape and atoms relaxed, at 0 K", "program": "dft", "known_error": "In our tests of r²SCAN on nine mostly stiff crystals without moments, the gap's dE/d ln V was on average 1.0 eV from the measured one and its dE/dP 7 meV per GPa, though a soft crystal's error per GPa can be many times that."}, "notes": ["The slopes leave out spin–orbit coupling, which can change them.", "The remaining notes are on the crystal's structure and ground state.", "The gap in r²SCAN is typically 20 to 30% too narrow, by our tests."], "values": {"gap_slope_with_pressure_meV_per_GPa": 84.0, "gap_slope_with_log_volume_eV": -2.79, "least_direct_gap_slope_with_log_volume_eV": -2.91, "hydrostatic_bulk_modulus_GPa": 33.3}, "structure": {"cell": {"a": 6.787, "b": 6.816, "c": 10.127, "alpha": 71.57, "beta": 79.09, "gamma": 66.5}, "sites": [["Rb", "2i", 0.2139, 0.4658, 0.1217], ["Rb", "2i", 0.2371, 0.2633, 0.5318], ["Rb", "2i", 0.2572, 0.9114, 0.3374], ["Rb", "2i", 0.278, 0.0065, 0.9426], ["Sn", "2i", 0.2747, 0.6564, 0.7475], ["O", "2i", 0.039, 0.7999, 0.8745], ["O", "2i", 0.1266, 0.6632, 0.5957], ["O", "2i", 0.4497, 0.3529, 0.8505], ["O", "2i", 0.4613, 0.8348, 0.6881]], "relaxed_in": "r²SCAN", "starting_structure": "a measured one from the Crystallography Open Database"}, "ground_state": {"method": "r²SCAN", "program": "dft", "energy_above_hull_meV_per_atom": 0, "band_gap_eV": 2.82, "band_gap_with_spin_orbit_eV": 2.82, "magnetic_order": "none"}, "notes_on_the_results": {"notes": ["With 2% less and more volume (steps of 0.02 in ln V), and the shape and atoms relaxed, the pressure changes by +0.69 and −0.64 GPa, which is a bulk modulus of 33.3 GPa. Each 1% of volume changes a by 0.33%, b by 0.29% and c by 0.31%, and the angles too.", "The r²SCAN gap changes by +57 meV when squeezed and by −55 meV when stretched, so dE/d ln V is −2.79 eV and dE/dP is 84.0 meV per GPa.", "The least direct gap changes by +59 meV when squeezed and by −58 meV when stretched, so its dE/d ln V is −2.91 eV and its dE/dP is 87.4 meV per GPa."]}, "run_times": {"this_property": ["r²SCAN relaxation in a fixed cell, 11 runs (18 atoms, 120 k-points): from 18 s (1 step) to 47 s (3 steps) on 16 vCPUs (AMD EPYC), summing to 6.5 min.", "r²SCAN single point with band energies, 3 runs (18 atoms, 24 k-points, bands at 76 k-points): 11 to 14 s each on 16 vCPUs (AMD EPYC), summing to 38 s.", "Together these used 1.9 vCPU-hours."]}}